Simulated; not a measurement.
{"film": "amorphous InGaZnO₄", "defect": "one H in an oxygen vacancy", "method": "Plane-wave PAW DFT in VASP 6.6.1, with the potentials In_d, Ga_d_GW, Zn, O and H, at 450 eV, in a periodic amorphous cell of about 72 metal atoms, made self-consistent at the one k-point (¼, ¼, ¼). Each run begins with a rough one in PBEsol, which in a charged cell gives a BRMIX warning, as it starts from neutral atoms. Every run is a single point at a structure that r²SCAN relaxed in our DFT code, in a cell that a learned potential had quenched. A defect's structure is a minimum from a search about one site. It needn't be the lowest there, nor its charge the stable one. The cell has one defect for about 100 O, and a uniform background cancels any charge. Its O are matched to the perfect film's by the least movement, which also names any vacant site, and a distance from the defect is from the nearest of that site and its H. r²SCAN and LAK are meta-GGAs, and HSE06 is a screened hybrid. A quadrupole coupling, as NMR sees it, is C_Q = eQV_zz/h, where V_zz is the largest principal value in size of the electric field gradient at the nucleus, with the atoms at rest and no spin. η is that tensor's asymmetry, from 0 to 1, and near 1 the sign of C_Q means little. Q is 2.85783 for ²H, −25.58 for ¹⁷O, 772 for ¹¹⁵In, 107 for ⁷¹Ga and 122 for ⁶⁷Zn, in mb (Pyykkö, Mol. Phys. 116, 1328, 2018), the last good to 8%. The cores are frozen, so their polarisation is left out. The atoms described are any H, any hydroxyl's O, the nearest metal to any H on metal and, where electrons are trapped, the nearby metal or pair of metals whose spheres gain most s electrons in r²SCAN. Beside an H, those must also match the metals that hold the electrons in our DFT code. If that leaves no O or no metal, the most changed one is added, which is that within 4 Å whose 1s level the defect moves most, up or down. In, Ga and Zn count as bonded to O within 2.65, 2.35 and 2.5 Å, and to H within 2.45, 2.2 and 2.25, and H to O within 1.3.", "film's_making": "The film is modelled by 8 cubic, periodic and stoichiometric cells of 168 atoms, with no surface and no hydrogen of their own. A learned potential cooled each from a melt, at 10 K/ps from 1,900 to 700 K, at no pressure. r²SCAN relaxed the cells to zero pressure, though a cube keeps a shear stress of about 1 GPa, and aged them: it put a vacancy (neutral, and +2) or a proton at each O, or a hydride beside each metal atom, relaxed, undid that and relaxed again, and kept any form that was over 0.04 eV lower with no O–O or metal–metal bond. A wider search can still find lower ones. A sputtered or ALD film isn't made so, and its structure may differ.", "known_errors": "Against PySCF's r²SCAN with all electrons in 11 small molecules, the gradients at In, Ga and Zn were on average 10 to 12% too small with the usual potentials, and 2 to 4% with semicore ones, which free the next s and p shells. With either they were about 4% too small at O, and 3% too large at H. In four cells of amorphous InGaZnO₄, semicore potentials raised In's by 10%, Ga's by 9% and Zn's by 4%. No value here is corrected for that. In five defects' cells with the usual potentials, a cutoff of 600 eV or four k-points moved an element's in r²SCAN by under 1% on average. No larger cell was tried, and no second code has repeated a film.", "lab_check": "Against seven measured couplings of Zn, Ga and O in crystalline oxides and hydroxides, r²SCAN's median miss was 20%, which misses our bar of 15%, LAK's 20% and HSE06's 18%. r²SCAN's were 20 to 26% too small at three Ga, 43% at the one Zn, and up to 17% too large at three O. With semicore potentials, which we tried afterwards, its median miss was 18%. We found none at In or H, or in a film.", "series": "Quadrupole couplings: single H atoms in oxygen vacancies in amorphous InGaZnO₄", "cell": {"name": "cell 4, site 92", "atoms_with_no_defect": "In24 Ga24 Zn24 O96", "side_Å": 12.96, "film's_density_g/cm³": 5.84}, "charge": "+1", "hydrogen_is": "H on metal", "metals_about_the_vacant_site_in_the_perfect_film": "In3Zn", "atoms_within_4_Å_of_the_defect_or_described_below,_by_their_numbers_in_this_cell,_xyz_in_Å": "the vacant site: -0.08 -0.45 -0.20; H 167: 0.00 0.00 0.00; Zn 64: -1.46 0.11 0.78; In 16: 1.95 -0.05 -0.44; O 144: 1.55 -2.15 -0.47; In 23: -1.38 -1.02 -2.11; In 10: 0.14 -2.61 0.98; O 166: -2.66 0.17 -0.81; O 146: -1.60 -2.72 -0.55; O 152: -1.61 -1.65 1.82; O 87: 2.03 1.97 -0.81; O 114: -2.19 1.16 2.15; O 130: 2.22 -0.04 -2.59; O 153: -0.04 -2.40 -2.97; O 125: 1.27 -1.86 2.60; O 104: -0.92 0.45 -3.41; O 148: 3.37 0.10 1.17; Ga 35: 1.23 -3.25 -1.98; Zn 48: -0.88 2.64 2.53; Ga 40: -2.98 -2.68 0.98; O 96: -0.22 3.76 1.11", "nuclei": [{"nucleus": "²H of atom 167", "is": "an H on metal", "neighbours_(and_how_many_O_each_metal_has)": "Zn at 1.66 Å (3 O), In at 2.00 Å (4 O); nearest O at 2.69 and 2.78 Å", "C_Q_MHz": {"r²SCAN": 0.071, "LAK": 0.073, "HSE06": 0.073}, "η": {"r²SCAN": 0.05, "LAK": 0.05, "HSE06": 0.06}}, {"nucleus": "¹⁷O of atom 146", "is": "the most changed O within 4 Å", "neighbours_(and_how_many_O_each_metal_has)": "Ga at 1.90 Å (4 O), Ga at 2.06 Å (5 O), In at 2.32 Å (5 O), In at 2.32 Å (5 O)", "from_the_defect_Å": 2.76, "in_the_perfect_film": "Ga at 1.87 Å (4 O), Ga at 2.02 Å (5 O), In at 2.27 Å (6 O), In at 2.45 Å (6 O)", "moved_from_there_Å": 0.17, "in_the_perfect_film_in_r²SCAN": {"C_Q_MHz": 2.37, "η": 0.99}, "C_Q_MHz": {"r²SCAN": 2.6, "LAK": 2.42, "HSE06": 2.76}, "η": {"r²SCAN": 0.48, "LAK": 0.47, "HSE06": 0.48}}, {"nucleus": "⁶⁷Zn of atom 64", "is": "the nearest metal to an H on metal", "neighbours": "O at 1.88, 1.99 and 2.05 Å; H at 1.66 Å; nearest metal In at 3.01 Å", "from_the_defect_Å": 1.66, "in_the_perfect_film": "O at 1.85, 1.91, 1.99 and 2.11 Å; nearest metal In at 2.97 Å", "moved_from_there_Å": 0.13, "in_the_perfect_film_in_r²SCAN": {"C_Q_MHz": -31.2, "η": 0.78}, "C_Q_MHz": {"r²SCAN": -20.6, "LAK": -20.9, "HSE06": -21.6}, "η": {"r²SCAN": 0.76, "LAK": 0.77, "HSE06": 0.73}}], "other_atoms_within_4_Å": {"columns": "the atom (and its neighbours), its distance from the defect in Å, C_Q in MHz in the perfect film in r²SCAN, the same here in r²SCAN, LAK and HSE06, and η here in r²SCAN", "rows": ["In 16 (4 O and 1 H, was 5 O) 2.00 -172 -250 -250 -267 0.96", "O 144 (In2Ga, was In2GaZn) 2.38 2.59 4.31 4.01 4.53 0.31", "In 23 (5 O, was 6 O) 2.38 74 271 270 286 0.35", "In 10 (5 O, was 6 O) 2.47 -125 -197 -194 -207 0.37", "O 166 (In2Zn2) 2.72 1.88 -1.98 -1.82 -2.18 0.80", "O 152 (In2GaZn) 2.80 2.26 2.50 2.34 2.63 0.69", "O 87 (In3) 2.94 5.06 5.10 4.61 5.43 0.71", "O 114 (InZn3) 3.28 3.17 3.19 2.90 3.40 0.67", "O 130 (In3Ga) 3.35 1.97 1.93 1.80 2.07 0.48", "O 153 (In2Ga) 3.40 5.00 5.15 4.77 5.38 0.15", "O 125 (In3) 3.42 4.62 4.73 4.24 5.05 0.54", "O 104 (In3) 3.44 5.02 4.97 4.48 5.27 0.44", "O 148 (In2Zn2) 3.57 3.34 3.26 3.04 3.44 0.79", "Ga 35 (4 O) 3.57 -12.4 -12.5 -12.4 -12.9 0.80", "Zn 48 (4 O) 3.76 18.5 18.2 18.6 18.6 0.30", "Ga 40 (5 O) 3.84 -14.9 15.1 15.2 15.6 0.93", "O 96 (InGaZn) 3.93 4.48 4.45 3.99 4.71 0.43"]}, "run_times": ["r²SCAN ground state, with core levels and field gradients, in VASP, 2 runs (168 atoms): 882 to 1,881 s each on 16 vCPUs (Intel Xeon).", "LAK ground state, with core levels and field gradients, in VASP (168 atoms): 640 s on 16 vCPUs (AMD EPYC).", "HSE06 ground state, with core levels and field gradients, in VASP (168 atoms): 4,267 s on 16 vCPUs (AMD EPYC)."]}